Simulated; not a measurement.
{"series": "Wet etching by H₃PO₄, with 3 further water molecules: MO(OH)₂–OMO(OH)₂", "what_changes": "the element M", "about": "These values are gathered from the members' own records, and the series may have further members that aren't given here. A pair of members is compared in the methods that have both. The methods disagree on it if two put it in opposite orders, each by more than any stated margin, and it's otherwise too close to tell if one is within that margin. Signs are counted likewise. A percentage is null where the mean size is within the margin. Agreement between methods doesn't show that they're right.", "quantities": [{"quantity": "the free-energy barrier at 25 °C, in kJ/mol, as the largest rise from the separate reactants, their complex or an intermediate", "methods_and_checks": ["Each cluster is a free molecule, whose name gives the bond that breaks after a dash, or as atoms 1 and 2 of its SMILES, and one step's rate isn't a film's etch rate. The functionals' values are def2-TZVPD single points by PySCF 2.15.1, in SMD water unless another continuum is named, on B3LYP-D4's structures, which a learned potential proposed, and with B3LYP-D4's vibrations. Any CCSD(T) is Psi4 1.11's DLPNO, with MP2's correction to the basis limit and ωB97M-V's solvation. The separate reactants are the cluster alone, and the etchant with its waters, each at 1 mol/L but for water, which is pure. Every method's barrier is along the path whose top is the lowest found by ωB97M-V, though it may start from a minimum beside that path, and every method's highest free energy is on that same path, which needn't be the lowest by the other methods. These calculations missed their check against measurements. ωB97M-V's barriers are 13 kJ/mol (17%) off on average for molecules in water, and order 49 of 53 clearly different pairs rightly, but its differences are about as far off as the measured ones are large. Against films' etch rates it's 27 kJ/mol (30%) off for Si, Ge and their compounds, and 44 (54%) too low for metals' oxides. It orders only 24 of 35 clear pairs of films rightly, and wrongly makes nitride faster than silica in dilute HF, and Ge slower than Si in H₂O₂.", "A metal starts with at most four neighbours here, fewer than it has in many solids, and so may react far more easily than its film. Its levels include its uptake of water, which is taken to be fast, so they aren't like for like with a nonmetal's. It can take up only the case's own few waters, which it shares with any second metal, so it may still have too few."], "members": [{"member": "VO(OH)₂–OVO(OH)₂", "note": "Binding first. Its record lists a doubt.", "ωB97M-V": 49.2, "PBE0-D3(BJ)": 57.4, "r²SCAN-D4": 51.9, "LC-ωPBE-D3(BJ)": 45.5, "ωB97M-V in C-PCM": 52.5}, {"member": "NbO(OH)₂–ONbO(OH)₂", "note": "Binding first.", "ωB97M-V": 39.2, "PBE0-D3(BJ)": 30.5, "r²SCAN-D4": 33.0, "LC-ωPBE-D3(BJ)": 36.2, "ωB97M-V in C-PCM": 31.8}, {"member": "TaO(OH)₂–OTaO(OH)₂", "note": "Binding first.", "ωB97M-V": 60.5, "PBE0-D3(BJ)": 57.7, "r²SCAN-D4": 61.3, "LC-ωPBE-D3(BJ)": 60.2, "ωB97M-V in C-PCM": 78.8}], "agreement": {"margin": 4.0, "all methods": {"on_each_member's_sign": {"agree": 3, "disagree": 0}, "on_each_pair's_order": {"agree": 2, "disagree": 0, "too_close_to_tell": 1}}, "PBE0-D3(BJ) against ωB97M-V": {"on_each_member's_sign": {"agree": 3, "disagree": 0}, "on_each_pair's_order": {"agree": 2, "disagree": 0, "too_close_to_tell": 1}, "mean_difference": -1.1, "mean_absolute_difference_as_percent_of_the_mean_size": 13.2, "mean_absolute_difference_in_changes_between_members_as_percent_of_their_mean_size": 79.3}, "r²SCAN-D4 against ωB97M-V": {"on_each_member's_sign": {"agree": 3, "disagree": 0}, "on_each_pair's_order": {"agree": 3, "disagree": 0}, "mean_difference": -0.9, "mean_absolute_difference_as_percent_of_the_mean_size": 6.5, "mean_absolute_difference_in_changes_between_members_as_percent_of_their_mean_size": 41.8}, "LC-ωPBE-D3(BJ) against ωB97M-V": {"on_each_member's_sign": {"agree": 3, "disagree": 0}, "on_each_pair's_order": {"agree": 3, "disagree": 0}, "mean_difference": -2.33, "mean_absolute_difference_as_percent_of_the_mean_size": 4.7, "mean_absolute_difference_in_changes_between_members_as_percent_of_their_mean_size": 16.0}, "ωB97M-V in C-PCM against ωB97M-V": {"on_each_member's_sign": {"agree": 3, "disagree": 0}, "on_each_pair's_order": {"agree": 3, "disagree": 0}, "mean_difference": 4.73, "mean_absolute_difference_as_percent_of_the_mean_size": 19.5, "mean_absolute_difference_in_changes_between_members_as_percent_of_their_mean_size": 120.7}}}, {"quantity": "the path's highest free energy above the separate reactants at 25 °C, in kJ/mol", "methods_and_checks": ["Each cluster is a free molecule, whose name gives the bond that breaks after a dash, or as atoms 1 and 2 of its SMILES, and one step's rate isn't a film's etch rate. The functionals' values are def2-TZVPD single points by PySCF 2.15.1, in SMD water unless another continuum is named, on B3LYP-D4's structures, which a learned potential proposed, and with B3LYP-D4's vibrations. Any CCSD(T) is Psi4 1.11's DLPNO, with MP2's correction to the basis limit and ωB97M-V's solvation. The separate reactants are the cluster alone, and the etchant with its waters, each at 1 mol/L but for water, which is pure. Every method's barrier is along the path whose top is the lowest found by ωB97M-V, though it may start from a minimum beside that path, and every method's highest free energy is on that same path, which needn't be the lowest by the other methods. These calculations missed their check against measurements. ωB97M-V's barriers are 13 kJ/mol (17%) off on average for molecules in water, and order 49 of 53 clearly different pairs rightly, but its differences are about as far off as the measured ones are large. Against films' etch rates it's 27 kJ/mol (30%) off for Si, Ge and their compounds, and 44 (54%) too low for metals' oxides. It orders only 24 of 35 clear pairs of films rightly, and wrongly makes nitride faster than silica in dilute HF, and Ge slower than Si in H₂O₂.", "A metal starts with at most four neighbours here, fewer than it has in many solids, and so may react far more easily than its film. Its levels include its uptake of water, which is taken to be fast, so they aren't like for like with a nonmetal's. It can take up only the case's own few waters, which it shares with any second metal, so it may still have too few."], "members": [{"member": "VO(OH)₂–OVO(OH)₂", "ωB97M-V": 49.2, "PBE0-D3(BJ)": 46.3, "r²SCAN-D4": 44.2, "LC-ωPBE-D3(BJ)": 44.8, "ωB97M-V in C-PCM": 52.5}, {"member": "NbO(OH)₂–ONbO(OH)₂", "ωB97M-V": -19.5, "PBE0-D3(BJ)": -0.2, "r²SCAN-D4": -15.7, "LC-ωPBE-D3(BJ)": -17.2, "ωB97M-V in C-PCM": -38.0}, {"member": "TaO(OH)₂–OTaO(OH)₂", "ωB97M-V": -65.1, "PBE0-D3(BJ)": -45.7, "r²SCAN-D4": -62.2, "LC-ωPBE-D3(BJ)": -69.5, "ωB97M-V in C-PCM": -96.1}], "agreement": {"margin": 4.0, "all methods": {"on_each_member's_sign": {"agree": 2, "disagree": 0, "too_close_to_tell": 1}, "on_each_pair's_order": {"agree": 3, "disagree": 0}}, "PBE0-D3(BJ) against ωB97M-V": {"on_each_member's_sign": {"agree": 2, "disagree": 0, "too_close_to_tell": 1}, "on_each_pair's_order": {"agree": 3, "disagree": 0}, "mean_difference": 11.9, "mean_absolute_difference_as_percent_of_the_mean_size": 31.1, "mean_absolute_difference_in_changes_between_members_as_percent_of_their_mean_size": 19.5}, "r²SCAN-D4 against ωB97M-V": {"on_each_member's_sign": {"agree": 3, "disagree": 0}, "on_each_pair's_order": {"agree": 3, "disagree": 0}, "mean_difference": 0.567, "mean_absolute_difference_as_percent_of_the_mean_size": 8.7, "mean_absolute_difference_in_changes_between_members_as_percent_of_their_mean_size": 7.7}, "LC-ωPBE-D3(BJ) against ωB97M-V": {"on_each_member's_sign": {"agree": 3, "disagree": 0}, "on_each_pair's_order": {"agree": 3, "disagree": 0}, "mean_difference": -2.17, "mean_absolute_difference_as_percent_of_the_mean_size": 8.3, "mean_absolute_difference_in_changes_between_members_as_percent_of_their_mean_size": 5.9}, "ωB97M-V in C-PCM against ωB97M-V": {"on_each_member's_sign": {"agree": 3, "disagree": 0}, "on_each_pair's_order": {"agree": 3, "disagree": 0}, "mean_difference": -15.4, "mean_absolute_difference_as_percent_of_the_mean_size": 39.5, "mean_absolute_difference_in_changes_between_members_as_percent_of_their_mean_size": 30.0}}}, {"quantity": "the free energy of the whole reaction with the neutral reagent, between separate molecules with no explicit water at 25 °C, in kJ/mol", "methods_and_checks": ["Each cluster is a free molecule, whose name gives the bond that breaks after a dash, or as atoms 1 and 2 of its SMILES, and one step's rate isn't a film's etch rate. The functionals' values are def2-TZVPD single points by PySCF 2.15.1, in SMD water unless another continuum is named, on B3LYP-D4's structures, which a learned potential proposed, and with B3LYP-D4's vibrations. Any CCSD(T) is Psi4 1.11's DLPNO, with MP2's correction to the basis limit and ωB97M-V's solvation. The separate reactants are the cluster alone, and the etchant with its waters, each at 1 mol/L but for water, which is pure.", "Against eight measured equilibria, ωB97M-V's net reactions are 28 kJ/mol (109%) too favourable for the four in which HF replaces a borate's OH, and 6 (47%) off on average for the rest."], "members": [{"member": "VO(OH)₂–OVO(OH)₂", "ωB97M-V": 4.7, "PBE0-D3(BJ)": 7.1, "r²SCAN-D4": 9.0, "LC-ωPBE-D3(BJ)": 2.9, "CCSD(T)": 5.7, "ωB97M-V in C-PCM": 7.9}, {"member": "NbO(OH)₂–ONbO(OH)₂", "ωB97M-V": -0.2, "PBE0-D3(BJ)": 1.8, "r²SCAN-D4": 3.5, "LC-ωPBE-D3(BJ)": -1.6, "CCSD(T)": 5.4, "ωB97M-V in C-PCM": 7.2}, {"member": "TaO(OH)₂–OTaO(OH)₂", "ωB97M-V": 1.4, "PBE0-D3(BJ)": 2.4, "r²SCAN-D4": 3.5, "LC-ωPBE-D3(BJ)": 0.1, "CCSD(T)": 5.4, "ωB97M-V in C-PCM": 9.5}], "agreement": {"margin": 4.0, "all methods": {"on_each_member's_sign": {"agree": 0, "disagree": 0, "too_close_to_tell": 3}, "on_each_pair's_order": {"agree": 0, "disagree": 0, "too_close_to_tell": 3}}, "PBE0-D3(BJ) against ωB97M-V": {"on_each_member's_sign": {"agree": 1, "disagree": 0, "too_close_to_tell": 2}, "on_each_pair's_order": {"agree": 1, "disagree": 0, "too_close_to_tell": 2}, "mean_difference": 1.8, "mean_absolute_difference_as_percent_of_the_mean_size": null, "mean_absolute_difference_in_changes_between_members_as_percent_of_their_mean_size": null}, "r²SCAN-D4 against ωB97M-V": {"on_each_member's_sign": {"agree": 1, "disagree": 0, "too_close_to_tell": 2}, "on_each_pair's_order": {"agree": 1, "disagree": 0, "too_close_to_tell": 2}, "mean_difference": 3.37, "mean_absolute_difference_as_percent_of_the_mean_size": null, "mean_absolute_difference_in_changes_between_members_as_percent_of_their_mean_size": null}, "LC-ωPBE-D3(BJ) against ωB97M-V": {"on_each_member's_sign": {"agree": 0, "disagree": 0, "too_close_to_tell": 3}, "on_each_pair's_order": {"agree": 1, "disagree": 0, "too_close_to_tell": 2}, "mean_difference": -1.5, "mean_absolute_difference_as_percent_of_the_mean_size": null, "mean_absolute_difference_in_changes_between_members_as_percent_of_their_mean_size": null}, "CCSD(T) against ωB97M-V": {"on_each_member's_sign": {"agree": 1, "disagree": 0, "too_close_to_tell": 2}, "on_each_pair's_order": {"agree": 0, "disagree": 0, "too_close_to_tell": 3}, "mean_difference": 3.53, "mean_absolute_difference_as_percent_of_the_mean_size": null, "mean_absolute_difference_in_changes_between_members_as_percent_of_their_mean_size": null}, "ωB97M-V in C-PCM against ωB97M-V": {"on_each_member's_sign": {"agree": 1, "disagree": 0, "too_close_to_tell": 2}, "on_each_pair's_order": {"agree": 0, "disagree": 0, "too_close_to_tell": 3}, "mean_difference": 6.23, "mean_absolute_difference_as_percent_of_the_mean_size": null, "mean_absolute_difference_in_changes_between_members_as_percent_of_their_mean_size": null}}}]}